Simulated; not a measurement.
{"formula": "Rb2BO2(OH)", "space_group": "Pnma", "property": "spin–orbit splittings at the band edges", "method": {"name": "r²SCAN with spin–orbit coupling", "program": "dft", "known_error": "In our tests on 11 semiconductors with no atom heavier than tellurium, r²SCAN's split-off energies were typically 5% under the measured ones (in Carrier and Wei, arXiv:cond-mat/0403409), while its gaps are usually too narrow, and its spin splittings have had only one test against measurement (Sakano et al., arXiv:1205.3005)."}, "notes": ["The bands, and so the gap, were made self-consistent with spin–orbit coupling, with no atom moved.", "The crystal has an inversion, which with time reversal keeps every level twofold, so no band's spins are split.", "The remaining notes are on the crystal's structure and ground state.", "The gap in r²SCAN is typically 20 to 30% too narrow, by our tests."], "values": {"r²SCAN_gap_without_the_coupling_eV": 3.84, "r²SCAN_gap_with_the_coupling_eV": 3.84, "valence_top_at": "Γ", "conduction_bottom_at": "Γ", "valence_spin_splitting_meV": 0, "valence_spin_splitting_coefficient_α_eV_Å": 0, "conduction_spin_splitting_meV": 0, "conduction_spin_splitting_coefficient_α_eV_Å": 0}, "structure": {"cell": {"a": 9.387, "b": 4.394, "c": 10.964}, "sites": [["Rb", "4c", 0.0658, 0.25, 0.1167], ["Rb", "4c", 0.166, 0.25, 0.4408], ["H", "4c", 0.4334, 0.25, 0.7702], ["B", "4c", 0.1529, 0.25, 0.7538], ["O", "4c", 0.0227, 0.25, 0.68], ["O", "4c", 0.1394, 0.25, 0.8765], ["O", "4c", 0.276, 0.25, 0.6895]], "relaxed_in": "r²SCAN", "starting_structure": "a guess, made by putting other elements into another crystal's structure, and relaxing or resizing it with learned potentials"}, "ground_state": {"method": "r²SCAN", "program": "dft", "energy_above_hull_meV_per_atom": 0, "magnetic_order": "none"}, "notes_on_the_results": {"notes": ["Without the coupling, neither edge is a threefold level that lies clear of the other bands, so no split-off energy is given."]}, "run_times": {"this_property": ["r²SCAN+SOC single point with band energies (28 atoms, 24 k-points, with a search for the band edges over many further k-points): 19 s on 16 vCPUs (AMD EPYC)."]}}